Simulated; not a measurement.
{"material": "amorphous La₆₁Si₃₀Hf₉ oxynitride with 38% N", "family": "amorphous high-κ oxides", "design": {"base": "La", "second": "Hf", "second_percent": 9, "third": "Si", "third_percent": 30, "fourth": null, "fourth_percent": 0, "nitrogen": 38}, "nominal_atomic_percent": {"Hf": 3.71, "La": 25.16, "N": 22.33, "O": 36.43, "Si": 12.37}, "method": "One cell of this glass, which learned potentials quenched from the melt and DFT then relaxed. One cell's values scatter about the glass's. Springs kept the hot anions from pairing. So fast a quench leaves more disorder than a real glass has, and the composition may really crystallise or unmix. VASP then calculated the cells in r²SCAN+rVV10 at one k-point, without spin. A cell counts as relaxed if no force is over 0.15 eV/Å. A learned potential proposes how the ions follow a strain or a field, and directions in which it slides are pinned. That can leave one cell's modulus a fifth too high. The moduli are Voigt's averages, an upper bound. Neighbours are counted within 1.32 times the cation's usual distance to its three nearest anions, and their means are over the cations. The mean bond length averages each kind of bond's median. The formation energy is from the elements' crystals and molecules, whose runs had their own cutoff and k-meshes, with no correction. The electrons' responses are plain r²SCAN's. The spectrum is of independent electrons on a finer mesh, with the empty bands raised by HSE06's shift. Tauc's line is fitted where α is 30,000 to 200,000 per cm, and no gap is given where it ends well below the cells' lowest transitions. The index is at 633 nm, from ε∞ in a finite field, with that spectrum's dispersion.", "check_against_measurements": {"summary": "Against measurements on dense films and bulk glasses of oxides and oxynitrides, this method's mean error, and its root-mean-square error in a change, were: density 1% low and 5% (45 cases); Young's modulus 18% low and 21% (29 cases); index 1% high and 3% (34 cases); dielectric constant κ 3% low and 37% (76 cases); Tauc gap 13% low and 23% (31 cases, and 1 with no value). Over amorphous materials of all sorts, they were 1% high and 2% for 50 bond lengths, and 1% high and 13% for 53 coordination numbers. No formation energy or thermal conductivity was compared.", "properties": {"density": {"bar": "met", "least_change_taken_as_resolved": "12%"}, "Young's modulus": {"bar": "missed, with an error in a change of 21% (23% among films), against a bar of 11% and 64% for predicting no change", "least_change_taken_as_resolved": "26%"}, "refractive index": {"bar": "missed, with an error in a change of 4.1% among films, against a bar of 3.5% and 19% for predicting no change", "least_change_taken_as_resolved": "7%"}, "dielectric constant κ": {"bar": "missed, with an error in a change of 37% (45% among films), against a bar of 15% and 90% for predicting no change", "least_change_taken_as_resolved": "57%"}, "Tauc gap": {"bar": "missed, with an error in a change of 23%, against a bar of 9% and 39% for predicting no change", "least_change_taken_as_resolved": "26%"}, "mean bond length": {"bar": "missed, with an error in a change of 2.7% among films, against a bar of 2% and 22% for predicting no change", "least_change_taken_as_resolved": "4%"}, "mean coordination number": {"bar": "missed, with an error in a change of 13% (15% among films), against a bar of 10% and 69% for predicting no change", "least_change_taken_as_resolved": "17%"}}}, "known_limit": "In the comparison with measurements, five of nine films with much La or Zr had a calculated κ of 1.6 to 1.8 times the measured one, though two of LaLuO₃ had a third too little. So a rise in κ that comes from adding either may not be real.", "atoms_in_the_cell": {"Hf": 4, "La": 24, "N": 22, "O": 35, "Si": 12}, "density_g_per_cm3": 5.72, "youngs_modulus_gpa": 80.851, "mean_coordination": 5.55, "mean_bond_length_angstrom": 2.296, "formation_energy_ev_per_atom": -2.722, "bulk_modulus_gpa": 82.043, "shear_modulus_gpa": 30.264, "failures": [], "structure_from_the_learned_potential": {"cubic_cell_side_angstrom": 11.534, "positions_angstrom": {"Hf": [[6.058, 0.442, 0.057], [2.338, 7.58, 6.525], [4.815, 3.557, 10.349], [8.447, 2.982, 10.417]], "La": [[0.624, 11.041, 1.891], [0.121, 7.439, 1.404], [11.088, 3.01, 1.233], [10.102, 8.169, 5.707], [6.294, 4.65, 1.555], [7.074, 1.534, 3.351], [0.974, 9.823, 8.581], [3.386, 1.834, 1.864], [9.097, 5.675, 3.739], [6.751, 8.126, 11.271], [3.929, 11.314, 5.762], [9.27, 11.078, 10.927], [3.321, 7.096, 10.302], [5.59, 9.481, 8.237], [8.898, 9.669, 2.917], [9.353, 5.46, 8.199], [0.951, 2.079, 4.688], [3.232, 0.263, 9.905], [2.251, 3.489, 8.081], [10.455, 1.422, 7.792], [2.693, 5.527, 3.846], [5.62, 5.73, 7.834], [5.877, 7.826, 4.692], [6.511, 2.077, 7.759]], "N": [[1.009, 0.766, 9.017], [8.421, 3.583, 0.88], [0.847, 3.3, 10.139], [9.897, 4.877, 10.579], [5.588, 7.4, 9.503], [0.775, 9.069, 6.305], [1.096, 5.785, 11.175], [6.659, 3.999, 9.689], [5.29, 2.3, 0.621], [1.695, 5.689, 6.135], [1.886, 10.715, 4.217], [4.912, 1.445, 4.016], [5.217, 3.736, 5.838], [7.907, 6.345, 0.937], [10.298, 1.613, 10.701], [7.224, 3.922, 3.679], [8.207, 9.606, 6.796], [6.073, 11.406, 6.765], [2.376, 9.304, 1.985], [7.077, 5.87, 5.836], [1.416, 1.078, 0.291], [4.328, 2.161, 9.033]], "O": [[10.726, 10.151, 4.351], [8.035, 7.922, 3.955], [10.604, 7.531, 3.369], [4.402, 9.682, 3.992], [2.1, 7.788, 8.478], [8.49, 0.913, 6.556], [11.251, 1.441, 2.881], [10.416, 9.692, 1.019], [8.916, 3.108, 8.362], [4.165, 11.14, 0.89], [7.987, 9.371, 9.602], [2.228, 6.365, 1.797], [3.077, 3.256, 3.911], [0.3, 0.263, 6.11], [7.453, 11.222, 1.299], [7.508, 1.131, 10.292], [9.741, 7.905, 8.133], [10.369, 5.712, 5.969], [3.336, 10.419, 7.938], [2.618, 9.506, 10.878], [0.165, 3.374, 6.55], [0.274, 4.418, 4.209], [3.781, 4.899, 0.271], [3.102, 2.015, 6.08], [3.769, 4.949, 9.077], [7.689, 11.037, 4.474], [4.419, 7.625, 6.624], [5.506, 10.689, 10.193], [5.215, 5.691, 3.804], [4.642, 8.429, 0.649], [0.053, 5.336, 8.593], [1.82, 3.775, 1.62], [2.599, 7.926, 4.403], [10.353, 5.352, 1.658], [10.087, 10.502, 8.683]], "Si": [[0.108, 4.836, 10.143], [9.088, 5.176, 0.564], [4.204, 2.656, 4.985], [2.839, 9.364, 3.609], [6.25, 4.732, 4.849], [8.964, 9.335, 8.288], [3.5, 9.591, 0.752], [0.243, 4.874, 5.794], [0.558, 10.417, 5.255], [7.632, 11.1, 6.144], [0.534, 1.631, 10.421], [2.201, 5.087, 0.743]]}}, "structure_relaxed_by_dft": {"cubic_cell_side_angstrom": 11.51, "positions_angstrom": {"Hf": [[6.056, 0.41, 0.069], [2.335, 7.572, 6.518], [4.806, 3.561, 10.327], [8.446, 2.962, 10.389]], "La": [[0.627, 11.014, 1.889], [0.151, 7.436, 1.41], [11.066, 3.032, 1.245], [10.109, 8.149, 5.698], [6.273, 4.632, 1.578], [7.064, 1.53, 3.463], [0.968, 9.821, 8.563], [3.375, 1.839, 1.857], [9.081, 5.66, 3.728], [6.742, 8.122, 11.283], [3.896, 11.282, 5.772], [9.258, 11.063, 10.891], [3.313, 7.096, 10.289], [5.587, 9.45, 8.228], [8.884, 9.606, 2.886], [9.31, 5.437, 8.158], [0.973, 2.092, 4.659], [3.231, 0.279, 9.89], [2.228, 3.484, 8.073], [10.425, 1.419, 7.739], [2.678, 5.528, 3.825], [5.598, 5.719, 7.828], [5.861, 7.832, 4.693], [6.494, 2.072, 7.732]], "N": [[1.02, 0.799, 8.985], [8.408, 3.586, 0.873], [0.872, 3.311, 10.164], [9.888, 4.881, 10.56], [5.59, 7.377, 9.509], [0.777, 9.07, 6.282], [1.102, 5.803, 11.146], [6.64, 3.989, 9.641], [5.266, 2.279, 0.606], [1.711, 5.672, 6.123], [1.892, 10.719, 4.199], [4.888, 1.435, 4.002], [5.241, 3.697, 5.851], [7.869, 6.33, 0.952], [10.269, 1.649, 10.657], [7.236, 3.904, 3.707], [8.17, 9.543, 6.784], [6.041, 11.36, 6.733], [2.348, 9.281, 1.981], [7.089, 5.848, 5.875], [1.386, 1.074, 0.306], [4.326, 2.171, 8.998]], "O": [[10.706, 10.157, 4.312], [7.983, 7.85, 3.889], [10.586, 7.537, 3.373], [4.398, 9.655, 3.979], [2.078, 7.774, 8.468], [8.457, 0.888, 6.471], [11.233, 1.454, 2.877], [10.419, 9.647, 0.968], [8.871, 3.096, 8.317], [4.16, 11.105, 0.885], [7.976, 9.345, 9.593], [2.272, 6.4, 1.772], [3.093, 3.278, 3.912], [0.297, 0.29, 6.084], [7.474, 11.082, 1.224], [7.495, 1.124, 10.287], [9.744, 7.882, 8.137], [10.346, 5.701, 5.966], [3.32, 10.4, 7.927], [2.572, 9.492, 10.856], [0.154, 3.357, 6.534], [0.266, 4.421, 4.192], [3.788, 4.882, 0.282], [3.093, 2.013, 6.07], [3.745, 4.951, 9.08], [7.631, 10.898, 4.453], [4.41, 7.638, 6.617], [5.479, 10.676, 10.158], [5.212, 5.664, 3.827], [4.61, 8.402, 0.648], [0.052, 5.277, 8.553], [1.813, 3.814, 1.652], [2.582, 7.921, 4.403], [10.326, 5.37, 1.658], [10.058, 10.495, 8.636]], "Si": [[0.109, 4.837, 10.124], [9.064, 5.181, 0.559], [4.207, 2.657, 4.984], [2.825, 9.355, 3.597], [6.266, 4.715, 4.877], [8.945, 9.305, 8.272], [3.467, 9.569, 0.752], [0.25, 4.866, 5.791], [0.559, 10.417, 5.228], [7.599, 11.026, 6.118], [0.535, 1.643, 10.399], [2.203, 5.101, 0.74]]}}, "run_times": ["melt and quench on the learned potential PET-MAD-S 1.6 (with VASP's single points, to correct its pressure), 6 runs (97 atoms): 5,266 to 13,227 s each on 4 vCPUs (AMD EPYC).", "r²SCAN+rVV10 relaxation in VASP, 6 runs (97 atoms): 491 to 2,098 s each on 16 vCPUs (AMD EPYC, Intel Xeon).", "r²SCAN response to a field in VASP, 4 runs (97 atoms): 1,805 to 3,263 s each on 16 vCPUs (AMD EPYC, Intel Xeon).", "r²SCAN+rVV10 force constants in VASP, 4 runs (97 atoms): 1,004 to 1,529 s each on 16 vCPUs (AMD EPYC, Intel Xeon).", "r²SCAN+rVV10 elastic constants in VASP, 6 runs (97 atoms): 1,592 to 3,201 s each on 16 vCPUs (AMD EPYC, Intel Xeon).", "HSE06 levels in VASP, 4 runs (97 atoms): 338 to 536 s each on 16 vCPUs (AMD EPYC, Intel Xeon).", "r²SCAN optical spectrum in VASP, 4 runs (97 atoms): 888 to 1,600 s each on 16 vCPUs (AMD EPYC, Intel Xeon)."]}